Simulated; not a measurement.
{"formula": "KSrCoH6", "space_group": "F-43m", "property": "point defect", "of": {"defect": "Sr on K's site"}, "method": {"name": "HSE06 supercell at one k-point, with the atoms held where r²SCAN left them after a search in PBEsol, and corrected for its size", "program": "VASP 6.6.1, with our DFT code for the band gap and the permittivities, and pydefect 0.10.1 for the correction"}, "notes": ["Charges from +1 to −1 were calculated, in a supercell of 72 atoms whose images lie 10.7 Å apart. There, at one mean-value k-point, away from Γ, VASP relaxed ten defect structures with PBEsol, and then, with r²SCAN, the best at each charge that the defect held. A relaxation stops, often at its first step in the second functional, once it is predicted to gain under 4 meV more in the first or 8 meV in the second, and that gain is counted. One that runs out of steps may have up to 50 meV left. The size correction (after Kumagai and Oba) uses a static permittivity of 7.7.", "Only the nearest neighbours are listed, so longer bonds may be left out.", "HSE06 may make the gap of a non-magnetic compound of Co far too wide, as it does pyrite's by over 1 eV, so levels may lie nearer one edge or both than is given.", "The remaining notes are on the crystal's structure and ground state.", "The gap in r²SCAN is typically 20 to 30% too narrow, by our tests."], "caution": "Some of these results are doubtful; see the notes after them.", "structure": {"cell": {"a": 7.536}, "sites": [["K", "4a", 0, 0, 0], ["Sr", "4b", 0.5, 0.5, 0.5], ["Co", "4c", 0.25, 0.25, 0.25], ["H", "24g", 0.0448, 0.25, 0.25]], "relaxed_in": "r²SCAN", "starting_structure": "a calculated one, made by putting other elements into a structure from the Materials Project or the Crystallography Open Database and relaxing it with the learned potential PET-OMat"}, "values": {"host_band_gap_eV": 4.38, "stable_charges": [1, 0], "further_charges_may_be_stable": true, "transition_levels": [{"charges": "+1/0", "above_valence_band_eV": 4.05, "below_conduction_band_eV": 0.33}]}, "ground_state": {"method": "r²SCAN", "program": "our DFT code", "energy_above_hull_meV_per_atom": 0, "magnetic_order": "none"}, "notes_on_the_results": {"notes": ["VASP then ran HSE06 on two of the defect's structures and on the perfect cell, with the atoms held. Those are the states that were stable in r²SCAN or might become so, and the hybrid hasn't tested any other charge. The valence-band top is the perfect cell's highest level, moved by r²SCAN's step from its k-point to the true top, and the gap of 4.4 eV is HSE06's by our DFT code.", "As the Fermi level rises through the gap, the defect's charge goes from +1 to 0. (+1/0) lies 4.05 eV above the valence-band top and 0.33 eV below the conduction-band bottom. No negative state was found to be stable in the gap (but no starting structure put a second electron into the first one's distortion).", "Counting from the valence-band top, the study from r²SCAN's energies, in the same gap, has (+1/0) at 3.80 eV. That study's energy at a charge of 0 isn't plain r²SCAN's, whose self-interaction tends to spread a carrier. The trapped electron's energy is taken from its orbital, as calculated in the same structure without that carrier. Not all of that study's levels are settled.", "At a charge of +1, it has 12 H at 2.61 Å and 4 Co at 3.17 Å, where K had 12 H at 2.69 Å and 4 Co at 3.26 Å. At a charge of 0, with one unpaired electron and 62% of the atoms' spin on one Co, it has 12 H at 2.48 to 2.67 Å and 4 Co at 3.11 to 3.23 Å, where K had 12 H at 2.69 Å and 4 Co at 3.26 Å.", "With self-interaction taken out, the study in r²SCAN traps an electron 0.58 eV from the conduction-band bottom, at a charge of 0. Methods can differ by half an eV or more on such a carrier, even on one structure.", "At a charge of −1 the extra electrons spread widely from each of the search's usual starting structures that settled in PBEsol, whose conduction band lies too low. So four distorted starting structures were relaxed again at a k-point where that band lies 0.22 eV higher. None gave a settled structure with those electrons localised in the gap. A DX centre isn't ruled out."], "on_the_method": {"known_error": "This sort of defect wasn't checked systematically, but donors' levels deeper than 0.1 eV were 0.3 eV from measured ones on average, and anion vacancies' 0.5 eV."}}, "run_times": {"this_property": ["Our DFT code, r²SCAN single point (9 atoms, 5×5×5 k-mesh): 6 s on 4 vCPUs (Intel Xeon).", "Our DFT code, HSE06 single point with band energies (9 atoms, 5×5×5 k-mesh, bands at 2 k-points): 15 s on 16 vCPUs (Intel Xeon).", "Our DFT code, r²SCAN single point with band energies (9 atoms, 6×6×6 k-mesh, bands at 4 k-points): 9 s on 4 vCPUs (Intel Xeon).", "Our DFT code, r²SCAN DFPT Γ-point phonons, permittivity and Born charges with their ground state (9 atoms, 5×5×5 k-mesh, further k-points of its own for the field's response): 47 s on 4 vCPUs (Intel Xeon).", "pydefect, finite-size charge corrections, 13 runs: 2 s each on 4 vCPUs (AMD EPYC), summing to 26 s.", "Its runs, timed or not, include those on the perfect crystal, and the semilocal search for the defect's structures."]}}